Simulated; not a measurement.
{"formula": "LiNd2OsO6", "space_group": "P2_1/c", "property": "refractive index and optical absorption", "method": {"name": "r²SCAN by independent particles, moved to HSE06's gap, without excitons, local fields, phonons or spin–orbit coupling", "program": "our DFT code", "known_error": "We have no test on magnets or with 4f electrons held in the core, and in our tests on 54 other crystals with direct gaps over 1.2 eV, it missed the refractive index measured below the gap by 3% on average."}, "notes": ["Spin–orbit coupling, which is left out, may change the gap and this spectrum.", "Spin–orbit coupling, which is left out, may lower the onsets.", "The onsets share the error of HSE06's gap. In our one test on a magnet of a 4d or 5d metal HSE06's gap was about 2 eV wider than the measured one, and in 44 magnetic insulators of 3d metals it missed by 0.7 eV on average.", "The remaining notes are on the crystal's structure and ground state.", "Nd is calculated as trivalent, with its 4f electrons held in the core, so their moment and levels are left out. Its PAW file is pslibrary's, regenerated with an added f projector that was set by agreement with VASP.", "With spin–orbit coupling a gap in r²SCAN is usually too narrow, so it needn't be nearer the real one than the gap without.", "The ground state's values with spin–orbit coupling are our DFT code's without it, plus the changes that VASP finds in r²SCAN, since our DFT code can't add it with our PAW files that hold 4f electrons in the core.", "The magnetic orders were compared without spin–orbit coupling, which is strong on Os, and can change which is lowest.", "r²SCAN can choose the wrong magnetic order, or give one to a crystal that really has none."], "caution": "Some of these results are doubtful; see the notes after them.", "values": {"refractive_index_at_long_wavelengths": 2.21, "electronic_permittivity": 4.89, "refractive_index_at_589_nm": 2.32, "refractive_index_at_589_nm_by_polarisation": {"at 4° from c": 2.26, "at 37° from a": 2.31, "at 17° from b": 2.4}, "birefringence_at_long_wavelengths": 0.083, "birefringence_at_589_nm": 0.135, "abbe_number": null, "onset_of_direct_absorption_at_1_per_μm_eV": 2.71, "onset_above_band_gap_eV": 0.29, "onset_of_direct_absorption_at_10_per_μm_eV": 2.88, "direct_absorption_at_589_nm_per_μm": 0, "efficiency_of_an_ideal_solar_cell_0.5_μm_thick_by_direct_absorption_percent": 7.7}, "structure": {"cell": {"a": 5.438, "b": 5.763, "c": 9.421, "beta": 124.72}, "sites": [["Li", "2a", 0, 0, 0], ["Nd", "4e", 0.2328, 0.0677, 0.7489], ["Os", "2d", 0.5, 0, 0.5], ["O", "4e", 0.1597, 0.1878, 0.4535], ["O", "4e", 0.2656, 0.7131, 0.4488], ["O", "4e", 0.3502, 0.0285, 0.2559]], "relaxed_in": "r²SCAN", "starting_structure": "a calculated one from the Materials Project"}, "ground_state": {"method": "r²SCAN", "program": "our DFT code", "energy_above_hull_meV_per_atom": 0, "magnetic_order_without_4f_moments": "antiferromagnetic"}, "notes_on_the_results": {"notes": ["Every transition is moved up by 1.21 eV, which makes the least direct gap 2.42 eV, as in HSE06. That is also its band gap.", "The transition across r²SCAN's least direct gap is forbidden or nearly so: its Kane energy 2|p|²/m is under 0.01 eV. No transition at that point up to 3.0 eV higher has a mean Kane energy of 1 eV.", "Some polarisation reaches 1 per μm at 2.64 eV, and at 2.75 eV all of them do, a spread of 0.11 eV. The first polarisation lies at 41° from a and the last at 29° from c, 82° apart.", "Up to 9 eV, the mean ε₂, smoothed, has peaks of 2.8 at 3.0 eV and 5.0 at 4.9 eV.", "The mean index rises by 0.1515 from 656 to 486 nm, for an Abbe number of 8.7, which doesn't count, since the crystal absorbs at or near those wavelengths.", "Sunlight (AM1.5G) offers 7.3 mA/cm² above the band gap of 2.42 eV, of which a film 500 nm thick on a mirror, with no reflection at its front, absorbs 4.0. With only the radiative loss of a perfect absorber with that gap, a film's efficiency would be 7.7%. That is as uncertain as the absorption near the edge.", "The shift exceeds the gap that it corrects, so the strength of the absorption near the edge is uncertain. Where that absorption is strong, the index is uncertain too, even at long wavelengths. In a magnet one shift for all transitions is crude, and those within an ion's own shell, which colour many such crystals, are missing. If p, d or f levels of Os form a band edge, spin–orbit coupling mixes them, which can brighten a weak or forbidden transition, though not one that parity forbids, and can shrink the spread between polarisations. The 4f electrons of Nd are held in the core, so every transition from or to them is missing, and the real crystal can absorb light below these onsets.", "The remaining notes are on the crystal's structure and ground state.", "The ground state's band edges weren't searched for again with spin–orbit coupling, so its gap with that may be too wide.", "Without a U, the gap in r²SCAN of a compound with moments on an open d shell can be several times too narrow."]}, "run_times": {"this_property": ["Our DFT code, HSE06 single point (40 atoms, 16 k-points, spin-polarised): 8.2 min on 32 vCPUs (Intel Xeon).", "Our DFT code, r²SCAN single point with independent-particle optics, 2 runs (40 atoms, 96 k-points, spin-polarised): 77 s (1 k-point for the optics, 110 empty bands) and 96 min (169 empty bands) on 16 vCPUs (AMD EPYC).", "Together these used 30 vCPU-hours."]}}